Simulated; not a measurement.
{"formula": "La6TeSe2S3", "space_group": "C2/m", "property": "optical response and colour of a metal", "method": {"name": "r²SCAN+rVV10", "program": "dft", "known_error": "In our tests on 21 metals, its reflectance near 633 nm missed the measured one by 4 percentage points in the median, but by 19 to 28 in copper, TiN and AuAl₂, and in an earlier test by 38 in VN."}, "notes": ["The spectrum is that of independent particles, without local fields or spin–orbit coupling. The free electrons' damping isn't calculated, but taken as 0.1 eV. The transitions between bands are smeared by 0.1 eV, and their lifetimes, which would smooth peaks and dips, are left out.", "A reflectance is a flat surface's at normal incidence, and the colour is that of its mirror reflection in daylight. They and ε are means over polarisations. The film is free-standing and has that mean ε, and the sunlight is AM1.5G. The sphere is far smaller than the wavelength, and a value for a range is a mean over photon energy.", "r²SCAN+rVV10 misplaces the f levels of La, so the transitions from or to them are unreliable.", "The lowest plasmon is taken as the first energy at which ε₁ rises through zero with an ε₂ under 2, or under 5 if that zero is sharp. The strongest peak of energy loss can lie far higher. Over 8 eV ε₁ often grazes zero, so the plasmon can be many eV wide, and another zero could have counted. Its energy hasn't been tested against measurement."], "structure": {"cell": {"a": 18.684, "b": 4.249, "c": 8.595, "beta": 104.08}, "sites": [["La", "4i", 0.1622, 0, 0.5932], ["La", "4i", 0.1758, 0, 0.0744], ["La", "4i", 0.4967, 0, 0.2741], ["Te", "2a", 0, 0, 0], ["Se", "4i", 0.3321, 0, 0.6662], ["S", "2c", 0, 0, 0.5], ["S", "4i", 0.3354, 0, 0.169]], "relaxed_in": "r²SCAN+rVV10", "starting_structure": "a calculated one from the Alexandria database"}, "values": {"unscreened_plasma_energy_of_free_electrons_eV": 3.12, "least_unscreened_plasma_energy_over_polarisations_eV": 2.0, "polarisation_of_plasmon_and_onset": "in the direction in which the crystal conducts best", "lowest_plasmon_eV": 11.42, "interband_onset_eV": null, "reflectance_percent": {"450 nm": 16, "550 nm": 18, "633 nm": 49, "650 nm": 55}, "permittivity_at_633_nm": {"ε1": -2.2, "ε2": 2.5}, "interband_ε2": {"0.5 eV": 87, "0.75 eV": 48, "1 eV": 22, "1.25 eV": 8.3, "1.5 eV": 4.7, "2 eV": 2.3, "3 eV": 3.0, "5 eV": 7.0}, "plasmonic_quality_−ε1/ε2_at_633_nm": 0.88, "colour_CIELAB": {"L*": 55, "a*": 24, "b*": 15, "C*": 29}, "sunlight_absorbed_by_an_opaque_piece_percent": 45, "daylight_through_a_10_nm_film_percent": 75, "width_of_hyperbolic_range_eV": 0.04, "absorption_of_a_small_sphere_in_water_um2_per_um3": {"400 to 700 nm": 32, "700 to 1350 nm": 13}, "mean_interband_ε2_from_800_to_2500_nm": 27}, "ground_state": {"method": "r²SCAN+rVV10", "program": "dft", "energy_above_hull_meV_per_atom": 14, "magnetic_order": "none"}, "notes_on_the_results": {"notes": ["The free electrons' plasma energy is 3.12 eV (3.6 at 48° from a, 3.5 along b and 2.0 at 34° from c). The plasmon is given for light polarised in the direction in which the crystal conducts best. That polarisation's ε₁ first rises through zero at 0.31 eV, but with an ε₂ of 130 that is too damped to count as a plasmon. The lowest zero that is sharp, or has little loss, is the plasmon at 11.42 eV.", "Up to 8 eV, the mean ε₂ of the transitions between bands has local peaks of 108 at 0.4 eV, 3.1 at 2.9 eV and 8.0 at 6.2 eV. For light polarised in the direction in which the crystal conducts best, the ε₂ of the transitions between bands is already over 1 at 0.3 eV, the lowest energy that is looked at, so no onset is given. A clear window, in which it stays under 1 just above the plasmon, is looked for only where the plasmon lies under 5 eV.", "Between 0.5 and 5 eV, a small sphere of it in water absorbs with its most prominent peak at 1.88 eV, where its cross-section for each volume is 74 μm² per μm³ and ε is −3.1 + 2.3i for the polarisation that absorbs most. The sphere's plasmon needs ε₁ near −3.5 and a small ε₂.", "From 0.3 eV, the lowest energy that is looked at, to 0.81 eV, ε₁ is negative for one polarisation and positive for another, and that is the widest of several such stretches. But to count as hyperbolic it has to be larger in size than ε₂ in both, and no such range is 0.05 eV wide. Within that stretch it comes nearest at 0.60 eV, where ε is −77 + 66i at 49° from a and 43 + 40i at 35° from c."]}, "run_times": {"this_property": ["r²SCAN+rVV10 single point with independent-particle optics (12 atoms, 200 k-points, 100-point k-mesh for the optics, 231 bands, k·p interpolation between the k-points): 88 s on 16 vCPUs (AMD EPYC)."]}}